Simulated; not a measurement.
{"material": "amorphous SiO₂/largely crystalline HfO₂ with an oxide layer of 50% Po and 50% Ta", "family": "dipole layers between amorphous silica and largely crystalline hafnia", "design": {"dopant": "Po", "codopant": "Ta", "share": 50}, "added_cations_1e14_per_cm2": {"Po": 3.63, "Ta": 3.63}, "method": "Learned potentials made this structure. NEP89 quenched the two films, and PET-MAD relaxed them, and then, with every mass set to 25 u, melted the middle of the stack at 5000 K, held it at 3200 K for 4.5 ps, cooled it to 1400 K in 9 ps and then to 100 K, and relaxed it. r²SCAN at 500 eV (PAW, Γ point, dipole correction) then relaxed it for up to 12 steps, towards 0.12 eV/Å. Atoms tagged 0 stayed where the potentials put them, and those tagged 2 moved as one body. The undoped stacks' and crystalline oxides' values were calculated beforehand in the DFT code, with the same PAW files. A threshold shift is the vacuum step of a blank, which is the same stack with a layer of HfO₂, less this stack's.", "check_against_measurements": "This method missed its check: for six elements, differences between mean shifts were 0.32 V off, where 0.25 was allowed and predicting no change gives 0.44. That supports a large change's direction, and not its size. The other quantities are unchecked. No measured shift was compared for Po.", "limits": "There is no silicon channel, gate metal or fixed charge, and the layer was put at the interface by hand. The potentials have no explicit long-range electrostatics. PET-MAD's energies favour large dipoles more than r²SCAN's do, so it probably exaggerates differences between layers. The slab's free faces can set its gap. The melt's height is fixed by an assumed volume for each oxide, which the added thickness mostly repeats.", "note": "This is one small glass. Its step scatters from glass to glass by 0.6 to 1.2 V, depending on the layer, so only the mean of many is a prediction. A state's shares are as the DFT code divides it among the atoms, and another division would give other shares.", "zero_of_the_shifts": "The blank only adds HfO₂ to HfO₂, which should shift nothing, yet its vacuum step lies 0.26 ± 0.05 V from that of the stack with no layer, for an unknown cause. So the zero of these shifts is unsure by about that much, and those from the blank were mostly more negative than the measured ones.", "threshold_shift_of_all_cells_V": {"mean": -0.796, "standard_error": 0.076, "cells": 125, "mean_from_the_stack_with_no_layer": -0.512}, "r2SCAN": {"vacuum_step_hafnia_less_silica_eV": -1.843, "slab_gap_eV": 0.464, "highest_filled_state_shares": {"O": 0.93, "Si": 0.07, "Hf": 0.0, "Po": 0.0, "Ta": 0.0}, "lowest_empty_state_shares": {"O": 0.47, "Si": 0.03, "Hf": 0.04, "Po": 0.45, "Ta": 0.01}, "threshold_shift_V": 0.216, "largest_force_left_eV_per_angstrom": 0.866, "dopants": {"Po": {"effective_coordination_number": 3.67, "oxygen_bond_angstrom": 2.084, "share_of_its_oxygens_on_Si": 0.36, "share_of_its_oxygens_on_Hf": 0.5}, "Ta": {"effective_coordination_number": 5.35, "oxygen_bond_angstrom": 1.96, "share_of_its_oxygens_on_Si": 0.15, "share_of_its_oxygens_on_Hf": 0.75}}, "Si_O_Si_bridges": 40, "oxygens_on_one_Si": 15, "O_O_bonds": 0}, "structure_from_the_learned_potentials": {"cell_angstrom": [10.5, 10.5, 30.0], "elements": "O O O Si O Si Si Si O O O O O O Si O Si Si O O O O O O Si O Si O O Si Si Si O Si O O O Si Si O O O O O O O O Si O O O Si O Si O O O O O O Si O Si O Si O Si O Si O Si O O O O O O O Hf O O O O O O Hf Hf Hf O Hf O Hf O O Hf O O O O O O O O O O Hf O O Hf O O O O Hf O Hf Hf O O O O Hf O Hf O O Hf O O O Hf Hf O O Hf Hf Hf Hf O Hf Hf O O Hf O O O Po O O Ta O O O O Ta O O O Po Po Po O O Ta O O O O Ta", "tags": "10100011111111100111100011000101010111110011101110101110000000100111000011211211212212221111122212121121122211221111222221211221111121222221222111111111111111111111111111", "positions_angstrom": [[7.662, 6.025, 10.457], [4.009, 0.845, 5.887], [2.935, 0.847, 10.145], [4.506, 9.771, 6.002], [3.148, 3.468, 6.354], [2.521, 4.906, 6.951], [2.817, 4.779, 9.773], [9.346, 2.937, 9.351], [1.972, 7.706, 17.569], [9.896, 8.316, 16.291], [8.578, 4.944, 12.836], [2.385, 9.326, 13.485], [3.924, 4.727, 10.962], [3.83, 7.078, 13.851], [4.892, 0.725, 15.238], [4.399, 2.02, 8.247], [7.486, 9.611, 6.194], [4.507, 1.13, 9.622], [7.03, 7.776, 17.074], [5.137, 2.285, 10.609], [9.758, 0.028, 12.112], [7.993, 0.663, 6.052], [10.472, 0.589, 6.437], [8.596, 8.468, 5.779], [9.838, 3.63, 18.177], [7.411, 6.205, 7.675], [9.773, 7.464, 6.335], [3.448, 8.718, 5.291], [9.188, 4.302, 8.464], [6.002, 9.608, 13.093], [3.411, 1.947, 6.95], [7.808, 4.723, 11.423], [0.634, 7.739, 5.446], [1.777, 1.992, 10.419], [2.069, 1.305, 7.608], [4.75, 9.0, 12.316], [2.78, 7.657, 11.437], [8.603, 9.819, 11.358], [1.356, 6.929, 11.186], [8.519, 3.385, 10.696], [2.666, 6.396, 6.243], [0.243, 10.16, 8.832], [8.716, 9.09, 9.967], [0.384, 7.989, 10.464], [1.635, 2.057, 12.045], [9.349, 5.873, 6.262], [5.482, 10.284, 9.65], [3.407, 8.254, 12.797], [1.57, 5.711, 10.157], [8.902, 1.745, 8.33], [5.889, 4.629, 9.322], [9.834, 4.478, 6.976], [2.33, 3.27, 9.644], [5.311, 3.9, 10.655], [0.169, 2.193, 10.01], [1.863, 9.152, 7.131], [10.144, 7.732, 7.912], [6.03, 9.548, 5.421], [9.42, 3.087, 6.171], [0.948, 4.583, 7.125], [9.185, 1.55, 6.73], [3.348, 5.159, 8.308], [6.69, 6.069, 9.042], [7.209, 9.273, 7.756], [2.166, 7.961, 6.017], [6.016, 1.518, 16.056], [10.158, 8.689, 9.208], [6.334, 4.195, 11.875], [1.078, 0.036, 7.492], [4.611, 9.432, 7.6], [5.838, 8.989, 8.554], [5.655, 7.423, 8.943], [2.565, 3.037, 19.693], [0.568, 4.671, 17.689], [1.749, 4.303, 24.657], [0.818, 6.359, 12.598], [8.514, 4.488, 18.567], [4.188, 0.794, 24.707], [8.69, 9.262, 17.547], [0.269, 0.636, 21.068], [1.784, 2.556, 22.7], [10.422, 2.676, 19.328], [1.748, 0.803, 24.653], [7.001, 7.797, 24.657], [1.433, 6.731, 15.162], [5.626, 4.297, 23.183], [0.378, 4.3, 23.181], [8.294, 6.046, 24.281], [4.557, 4.29, 17.683], [1.362, 1.261, 19.482], [10.374, 6.94, 18.742], [4.265, 6.174, 20.584], [2.944, 7.728, 20.952], [4.191, 4.296, 24.708], [5.625, 0.795, 23.184], [9.439, 0.799, 24.709], [2.628, 5.81, 19.353], [1.786, 9.548, 22.699], [5.731, 2.739, 19.596], [9.442, 4.298, 24.707], [0.245, 8.022, 21.004], [5.929, 5.942, 19.252], [9.757, 2.551, 22.891], [3.632, 0.477, 18.711], [6.613, 8.59, 14.217], [8.292, 9.546, 24.283], [9.762, 9.551, 22.893], [4.509, 2.546, 22.894], [6.363, 7.92, 19.102], [4.612, 4.342, 21.215], [7.036, 6.048, 22.698], [9.76, 6.048, 22.888], [2.477, 4.138, 15.819], [1.774, 2.189, 15.55], [5.338, 0.61, 20.929], [3.122, 9.513, 17.504], [8.291, 2.548, 24.284], [4.511, 9.545, 22.891], [7.037, 9.542, 22.7], [7.0, 4.3, 24.654], [1.75, 7.797, 24.651], [3.701, 9.623, 20.595], [1.787, 6.045, 22.695], [2.642, 4.11, 17.952], [8.448, 0.171, 16.135], [4.511, 6.046, 22.891], [0.375, 0.801, 23.184], [8.1, 0.663, 20.661], [2.807, 0.859, 21.044], [9.617, 2.742, 16.785], [9.505, 9.647, 20.631], [4.087, 2.431, 20.766], [9.442, 7.796, 24.704], [5.471, 7.906, 20.991], [0.378, 7.797, 23.179], [5.629, 7.795, 23.184], [3.042, 6.045, 24.279], [3.041, 2.547, 24.282], [4.191, 7.795, 24.708], [6.497, 4.138, 18.269], [3.042, 9.544, 24.281], [7.034, 2.546, 22.701], [6.998, 0.796, 24.654], [0.256, 6.54, 16.82], [1.919, 9.442, 19.381], [9.312, 5.631, 15.616], [6.669, 10.033, 18.434], [10.211, 2.306, 12.833], [7.519, 2.11, 18.122], [8.318, 2.766, 14.415], [7.914, 1.96, 16.18], [3.536, 1.559, 15.031], [1.87, 2.167, 17.484], [5.596, 0.487, 13.776], [6.546, 5.928, 14.597], [8.012, 4.76, 14.726], [0.362, 1.057, 14.372], [7.11, 3.96, 16.29], [1.646, 10.25, 16.13], [2.175, 5.326, 13.964], [5.58, 7.468, 15.542], [0.652, 9.392, 14.607], [8.248, 8.406, 19.501], [0.727, 3.572, 14.136], [6.746, 1.019, 19.538], [4.518, 9.756, 15.945], [7.178, 9.787, 11.99], [4.418, 8.46, 18.711], [9.987, 10.222, 18.714], [1.479, 7.5, 19.535]]}, "structure_after_r2SCAN": {"cell_angstrom": [10.5, 10.5, 30.0], "elements": "O O O Si O Si Si Si O O O O O O Si O Si Si O O O O O O Si O Si O O Si Si Si O Si O O O Si Si O O O O O O O O Si O O O Si O Si O O O O O O Si O Si O Si O Si O Si O Si O O O O O O O Hf O O O O O O Hf Hf Hf O Hf O Hf O O Hf O O O O O O O O O O Hf O O Hf O O O O Hf O Hf Hf O O O O Hf O Hf O O Hf O O O Hf Hf O O Hf Hf Hf Hf O Hf Hf O O Hf O O O Po O O Ta O O O O Ta O O O Po Po Po O O Ta O O O O Ta", "tags": "10100011111111100111100011000101010111110011101110101110000000100111000011211211212212221111122212121121122211221111222221211221111121222221222111111111111111111111111111", "positions_angstrom": [[7.684, 6.022, 10.302], [4.009, 0.845, 5.887], [2.96, 0.85, 10.13], [4.506, 9.771, 6.002], [3.148, 3.468, 6.354], [2.521, 4.906, 6.951], [2.872, 4.77, 9.787], [9.36, 2.937, 9.346], [2.173, 8.203, 17.434], [10.133, 8.818, 16.062], [8.698, 5.148, 12.682], [2.818, 9.475, 13.401], [3.936, 4.682, 11.016], [4.014, 7.106, 13.705], [5.032, 1.086, 14.964], [4.399, 2.02, 8.247], [7.486, 9.611, 6.194], [4.533, 1.14, 9.62], [7.445, 7.992, 16.976], [5.177, 2.28, 10.617], [9.967, 0.047, 12.121], [7.993, 0.663, 6.052], [10.472, 0.589, 6.437], [8.596, 8.468, 5.779], [9.896, 4.199, 18.12], [7.228, 5.981, 7.512], [9.773, 7.464, 6.335], [3.448, 8.718, 5.291], [9.188, 4.302, 8.464], [6.175, 9.908, 12.928], [3.411, 1.947, 6.95], [7.854, 4.79, 11.331], [0.634, 7.739, 5.446], [1.812, 2.0, 10.382], [2.069, 1.305, 7.608], [5.147, 8.913, 12.25], [2.997, 7.795, 11.307], [8.772, 9.986, 11.333], [1.561, 7.045, 11.159], [8.571, 3.405, 10.706], [2.666, 6.396, 6.243], [0.243, 10.16, 8.832], [8.809, 9.052, 10.057], [0.536, 8.02, 10.416], [1.716, 2.106, 12.007], [9.349, 5.873, 6.262], [5.487, 10.284, 9.648], [3.7, 8.326, 12.665], [1.67, 5.73, 10.248], [8.902, 1.745, 8.33], [5.844, 4.61, 9.335], [9.834, 4.478, 6.976], [2.333, 3.285, 9.605], [5.346, 3.898, 10.684], [0.19, 2.192, 10.009], [1.863, 9.152, 7.131], [10.144, 7.732, 7.912], [6.03, 9.548, 5.421], [9.42, 3.087, 6.171], [0.948, 4.583, 7.125], [9.185, 1.55, 6.73], [3.348, 5.159, 8.308], [6.638, 6.028, 8.92], [7.209, 9.273, 7.756], [2.166, 7.961, 6.017], [6.321, 1.865, 15.534], [10.211, 8.675, 9.212], [6.406, 4.249, 11.867], [1.078, 0.036, 7.492], [4.611, 9.432, 7.6], [5.838, 8.989, 8.554], [5.655, 7.423, 8.943], [2.649, 3.606, 19.627], [0.655, 5.263, 17.749], [2.149, 4.954, 24.581], [1.086, 6.625, 12.648], [8.535, 4.987, 18.48], [4.588, 1.444, 24.631], [9.056, 9.669, 17.62], [0.302, 1.287, 21.059], [2.184, 3.207, 22.624], [10.484, 3.274, 19.29], [2.148, 1.454, 24.577], [7.401, 8.448, 24.582], [1.754, 7.052, 15.161], [6.026, 4.948, 23.108], [0.777, 4.95, 23.106], [8.694, 6.697, 24.206], [4.609, 5.011, 17.572], [1.3, 1.812, 19.42], [10.436, 7.847, 18.466], [4.416, 6.788, 20.43], [3.178, 8.383, 20.812], [4.591, 4.946, 24.632], [6.025, 1.446, 23.109], [9.838, 1.449, 24.633], [2.66, 6.417, 19.338], [2.186, 10.198, 22.623], [5.646, 3.235, 19.406], [9.841, 4.948, 24.631], [0.478, 8.719, 20.879], [6.157, 6.363, 19.293], [10.157, 3.201, 22.816], [4.57, 0.567, 18.814], [6.934, 9.168, 14.161], [8.692, 10.196, 24.207], [10.162, 10.202, 22.818], [4.909, 3.196, 22.818], [6.622, 8.331, 18.997], [4.66, 5.0, 21.172], [7.436, 6.699, 22.622], [10.16, 6.699, 22.812], [2.489, 4.422, 15.862], [1.917, 2.455, 15.546], [5.46, 1.304, 21.002], [3.496, 9.818, 17.453], [8.691, 3.198, 24.208], [4.91, 10.195, 22.815], [7.437, 10.193, 22.624], [7.4, 4.95, 24.578], [2.15, 8.447, 24.575], [3.896, 10.283, 20.715], [2.187, 6.695, 22.619], [2.72, 4.638, 17.938], [8.779, 0.641, 16.274], [4.911, 6.696, 22.815], [0.775, 1.452, 23.108], [7.925, 1.04, 20.295], [2.892, 1.468, 20.815], [9.729, 3.263, 16.786], [9.486, 10.3, 20.71], [4.16, 3.086, 20.801], [9.842, 8.447, 24.628], [5.701, 8.564, 20.838], [0.778, 8.448, 23.103], [6.029, 8.446, 23.108], [3.442, 6.696, 24.204], [3.44, 3.198, 24.207], [4.59, 8.446, 24.632], [6.54, 4.614, 18.128], [3.442, 10.195, 24.206], [7.434, 3.197, 22.625], [7.398, 1.447, 24.578], [0.411, 7.036, 16.665], [2.315, 10.058, 19.184], [9.601, 5.986, 15.463], [6.999, 10.313, 18.14], [10.399, 2.444, 12.838], [7.338, 2.555, 17.893], [8.599, 3.119, 14.354], [8.094, 2.343, 16.072], [3.71, 1.998, 14.926], [2.075, 2.455, 17.51], [5.453, 0.713, 13.431], [6.932, 6.482, 14.399], [8.248, 5.14, 14.606], [0.525, 1.254, 14.362], [7.246, 4.425, 16.114], [2.003, 10.618, 16.026], [2.442, 5.625, 13.942], [6.064, 7.926, 15.483], [1.077, 9.646, 14.515], [8.454, 8.93, 19.568], [0.935, 3.723, 14.036], [6.495, 1.362, 19.183], [4.758, 10.232, 15.866], [7.321, 10.31, 11.847], [4.704, 8.497, 18.293], [10.243, 10.776, 18.773], [1.636, 8.156, 19.402]]}, "run_times": ["melt and quench of 2 cells with the learned potential PET-MAD, 64 runs (170 atoms): 2,126 to 9,686 s each on 4 vCPUs (AMD EPYC, Intel Xeon).", "r²SCAN relaxation, 126 runs (170 atoms): 477 to 2,727 s each on 16 vCPUs (AMD EPYC, Intel Xeon).", "HSE06 single point, 4 runs (170 atoms): 732 to 1,342 s each on 16 vCPUs (AMD EPYC, Intel Xeon)."]}